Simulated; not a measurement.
{"formula": "Rb3SrCd2F9", "space_group": "P-3m1", "property": "orbital make-up of the electronic states", "method": {"name": "r²SCAN, with Löwdin's projections of the states", "program": "our DFT code", "known_error": "In our tests on 61 crystals, our DFT code and VASP agreed within 0.05 eV on a centre and 1 point on a share nine times in ten, but another choice of orbitals often changes a share by 10 to 60% of itself, and typically moves a centre by 0.1 eV, or by 0.3 for an early metal's d and 0.7 for a metal's p."}, "notes": ["Our DFT code projects the states on free atoms' orbitals, made orthogonal by Löwdin's method, and our own script averages over energy, so counts and shares are approximate.", "A shell's centre is the mean energy of the middle 80% of its filled states, over all its element's atoms, and its marks are the means around their 10% and 90% points. Its count includes its share of the bonds, so a formally empty shell has one too.", "What a shell has below the lowest energy that is counted, as in the 2s bands of N, O and F, is left out, so its count can be short.", "In our tests against measurement (in arXiv:1505.05245 and arXiv:2007.11150), r²SCAN put the d states of Zn and Cd 1.6 to 3.2 eV too high.", "Energies are from the valence-band top, and states are counted down to −12 eV, or −17 for Rb 4p and Cd 4d. A shell may have gaps between its marks, so its centre is a mean and needn't be a level. Weight in a distant band can pull a mark far out, and the centre too.", "The shares of the highest filled and the lowest empty state are means over any states that are degenerate with them. Those within 0.3 eV can differ, since a flatter band nearby can outweigh that state.", "The empty d shell of Sr is projected on for the shares, and not for the counts.", "The d shell of Sr is wide enough to take in part of the neighbours' states, so its weight in the filled states can be too high.", "These states are calculated without spin–orbit coupling, which would split Rb 4p.", "The remaining notes are on the crystal's structure and ground state.", "The gap of a halide in r²SCAN is typically 25 to 35% too narrow, by our tests."], "caution": "Some of these results are doubtful; see the notes after them.", "structure": {"cell": {"a": 6.355, "c": 7.909}, "sites": [["Rb", "1a", 0, 0, 0], ["Rb", "2d", "1/3", "2/3", 0.3098], ["Sr", "1b", 0, 0, 0.5], ["Cd", "2d", "1/3", "2/3", 0.8397], ["F", "3e", 0.5, 0, 0], ["F", "6i", 0.1698, 0.8302, 0.6806]], "relaxed_in": "r²SCAN", "starting_structure": "a calculated one from the Alexandria database"}, "values": {"filled_shells": {"Rb 4p": {"electrons_per_atom": 6.0, "centre_eV": -8.16, "lower_mark_eV": -8.3, "upper_mark_eV": -8.0}, "Cd 4d": {"electrons_per_atom": 9.9, "centre_eV": -4.82, "lower_mark_eV": -5.6, "upper_mark_eV": -2.2}, "F 2p": {"electrons_per_atom": 5.8, "centre_eV": -1.62, "lower_mark_eV": -3.3, "upper_mark_eV": -0.9}}, "shares_within_0.3_eV_of_the_valence_band_top_percent": {"F 2p": 74, "Cd 4d": 24, "Sr 4d": 1, "the rest": 2}, "shares_within_0.3_eV_of_the_conduction_band_bottom_percent": {"F 2p": 5, "the rest": 95}, "shares_of_the_highest_filled_state_percent": {"F 2p": 75, "Cd 4d": 23, "the rest": 1}, "shares_of_the_lowest_empty_state_percent": {"F 2p": 3, "the rest": 97}}, "ground_state": {"method": "r²SCAN", "program": "our DFT code", "energy_above_hull_meV_per_atom": 30, "magnetic_order": "none"}, "notes_on_the_results": {"notes": ["The highest energy at which Rb 4p holds most of the states is −7.93 eV, and the next band begins 2.20 eV above that.", "The rest of the states lies in shells that aren't named, such as most elements' outer s, or in no orbital, as between the atoms. At the conduction-band bottom it is so large that the named shells are a poor description. Most metals' empty p shells aren't projected on, so their neighbours' counts and shares take in part of that weight."]}, "run_times": {"this_property": ["Our DFT code, r²SCAN single point with density of states, 2 runs (15 atoms, 100 k-points, 700-point k-mesh for the density of states): 17 to 21 s each on 16 vCPUs (Intel Xeon).", "Of these, the runs added for the analysis of the shells (methods run: r²SCAN) used 4.5 vCPU-minutes.", "Of these, the runs added for the analysis of the band edges (methods run: r²SCAN) used 5.6 vCPU-minutes.", "A calculation may also rest on runs that weren't added for it."]}}